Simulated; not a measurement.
{"formula": "RbC8", "space_group": "Fddd", "property": "relaxed structure and ground state", "method": {"name": "vdW-DF3-opt2", "program": "VASP 6.6.1", "in_general": "The crystal is relaxed with density functional theory in VASP, a plane-wave PAW code, using vdW-DF3-opt2, a nonlocal van der Waals functional, with spin. DFT starts from a learned potential's guess (PET-MAD or PET-OMat) where that lies near the starting structure, and from the starting structure too where the guess goes far. A few collinear magnetic orders are tried wherever a moment survives, and the relaxation keeps the starting symmetry unless such an order lowers it. All this is at 0 K, for perfectly ordered crystals, without zero-point energy, spin–orbit coupling or a Hubbard U. VASP gives the energies, forces and stresses, and our own optimiser moves the atoms and the cell, with the stress corrected for the finite cutoff."}, "values": {"volume_Å3_per_atom": 13.25, "density_g_per_cm3": 2.53, "formation_energy_eV_per_atom": -0.048, "band_gap_eV": 0.0, "magnetic_order": "none"}, "structure": {"origin_choice": 2, "cell": {"a": 4.959, "b": 8.59, "c": 22.398}, "sites": [["Rb", "8a", 0.125, 0.125, 0.125], ["C", "32h", 0.1251, 0.2917, 0], ["C", "32h", 0.125, 0.2917, 0.5013]], "relaxed_in": "vdW-DF3-opt2", "starting_structure": "a calculated one from the Alexandria database", "before_relaxation": {"space_group": "Fddd", "origin_choice": 2, "cell": {"a": 4.96, "b": 8.593, "c": 22.802}, "sites": [["Rb", "8a", 0.125, 0.125, 0.125], ["C", "32h", 0.125, 0.2916, 0], ["C", "32h", 0.1249, 0.2917, 0.501]]}}, "notes_on_the_results": {"notes": ["Relaxed RbC₈: space group Fddd, 18 atoms in the primitive cell, 13.25 Å³ per atom, 2.53 g/cm³", "Neighbours: Rb has 12 C (8 at 3.14 and 4 at 3.17 Å). C1 has 3 C at 1.43 Å and 2 Rb at 3.14 Å. C2 has 3 C at 1.43 Å and 1 Rb at 3.17 Å.", "Formation energy: −0.048 eV per atom, from bcc Rb (space group Im-3m) and graphite (space group P6_3/mmc).", "Magnetism: no moments survive from a start with parallel spins.", "Band gap (vdW-DF3-opt2): none, so it is a metal. The density of states at the Fermi level, averaged over about 0.1 eV, is 0.20 per eV per atom."]}, "run_times": {"this_calculation": ["The learned potential PET-MAD, first guess at the structure, which DFT may not use (18 atoms): 13 s on 4 vCPUs (AMD EPYC).", "VASP, vdW-DF3-opt2 single point, 2 runs (18 atoms): 75 s (30 k-points, spin-polarised, light settings) and 4.5 min (225 k-points) on 32 vCPUs (AMD EPYC).", "The learned potential PET-OMat, finite-difference Hessian to precondition DFT's relaxation, 2 runs (18 atoms): 9 s each on 4 vCPUs (AMD EPYC).", "VASP, vdW-DF3-opt2 relaxation, 2 runs (18 atoms, 4 steps): 3.9 min (96 k-points) and 7.0 min (225 k-points) on 32 vCPUs (AMD EPYC).", "VASP, vdW-DF3-opt2 single point with band energies (18 atoms, 225 k-points, bands at 96 k-points): 4.8 min on 32 vCPUs (AMD EPYC).", "Together these used 11 vCPU-hours."]}}